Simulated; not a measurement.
{"formula": "Yb8Ge3Sb5", "space_group": "I4/mmm", "property": "plasma frequency and Fermi velocity", "method": {"name": "r²SCAN+rVV10", "program": "The DFT code and BoltzTraP2 26.3.1", "known_error": "In our tests on 28 metals, its plasma frequencies missed the measured ones by 13% in the median and were mostly too high, most of all in the magnets Fe and FeSn, at 1.7 and 2.6 times the measured."}, "notes": ["BoltzTraP2 interpolated the bands from 194 irreducible k-points. The sums over the Fermi surface are at 300 K, without spin–orbit coupling. The plasma frequency is Drude's, unscreened. All electrons are taken to have one mean free path λ, which isn't calculated. Correlations that make electrons heavier are left out.", "r²SCAN+rVV10 puts ytterbium's filled 4f states too high, so the real crystal may be a semiconductor, with no Fermi surface.", "These are the figures of the magnetic order that is given, and can change much with that order.", "The remaining notes are on the crystal's structure and ground state.", "r²SCAN binds trivalent Yb too weakly, by about 0.6 eV for each Yb atom beyond its usual error, and divalent YbCl₂ by 0.4, in our tests against measurement.", "r²SCAN puts ytterbium's filled 4f states too high, which often closes a gap, and then makes its magnetic order unreliable."], "caution": "The crystal's structure or ground state is in some doubt; see the notes after the results.", "structure": {"cell": {"a": 15.793, "c": 6.76}, "sites": [["Yb", "8h", 0.375, 0.375, 0], ["Yb", "8i", 0.1859, 0, 0], ["Yb", "16k", 0.1461, 0.6461, 0.25], ["Ge", "4d", 0, 0.5, 0.25], ["Ge", "8i", 0.3815, 0, 0], ["Sb", "4e", 0, 0, 0.2424], ["Sb", "8h", 0.195, 0.195, 0], ["Sb", "8j", 0.2319, 0.5, 0]], "relaxed_in": "r²SCAN+rVV10", "starting_structure": "a measured one from the Crystallography Open Database"}, "values": {"plasma_frequency_eV": 1.01, "rms_fermi_velocity_1e5_m_per_s": 0.75, "resistivity_times_mean_free_path_1e-16_ohm_m2": 65.7, "lowest_plasma_frequency_eV": 0.75, "highest_plasma_frequency_eV": 1.39, "resistivity_times_mean_free_path_along_best_axis_1e-16_ohm_m2": 43.2, "resistivity_times_mean_free_path_along_worst_axis_1e-16_ohm_m2": 88.8, "spin_polarisation_of_current_percent": 30}, "ground_state": {"method": "r²SCAN+rVV10", "program": "dft", "energy_above_hull_meV_per_atom": 5, "magnetic_order": "ferrimagnetic", "kind_of_order_is_decided_in_this_method": false}, "notes_on_the_results": {"notes": ["The plasma frequency is 0.75 eV in the ab plane and 1.39 along c, with a root mean square of 1.01.", "The resistivity times λ is 88.8 × 10⁻¹⁶ Ω m² in the ab plane and 43.2 along c, with a harmonic mean of 65.7.", "The mean plasma frequency is 0.81 eV for the majority spin and 0.60 eV for the minority spin, which add in squares. In these sums the two spins have 0.51 and 1.32 states per eV and atom, with root-mean-square velocities of 1.15 and 0.52 × 10⁵ m/s. With one relaxation time, the current's spin polarisation is 30%, in favour of the majority spin.", "The remaining notes are on the crystal's structure and ground state.", "The magnetic order is undecided, since the lowest states are too close to rank with confidence. DFT often gives a metal weak moments that the real one lacks, so this one's may not be real.", "Its moment on Yb probably comes from its 4f states lying too high, since divalent Yb has none."]}, "run_times": {"this_property": ["r²SCAN+rVV10 single point with band energies, 10 runs (32 atoms, 160 k-points, spin-polarised): from 7.9 min (bands at 28 k-points) to 16 min (bands at 97 k-points) on 16 vCPUs (Intel Xeon), summing to 2.1 h.", "BoltzTraP2, band interpolation and Boltzmann transport, 3 runs (32 atoms): from 17 s (128 bands, 28 irreducible k-points) to 24 s (128 bands, 89 irreducible k-points) on 4 vCPUs (AMD EPYC), summing to 60 s.", "Together these used 34 vCPU-hours."]}}